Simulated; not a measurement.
{"formula": "AgCuHgSnS4", "space_group": "I-4", "property": "lattice thermal conductivity", "of": {"temperature_K": 600}, "method": {"name": "the phonons' Boltzmann equation with three-phonon, four-phonon and isotope scattering but none by electrons, and wave-like tunnelling between branches, on forces from r²SCAN", "program": "The DFT code, phono3py 4.13 and FourPhonon 1.3, with our own scripts for the force constants", "known_error": "In our tests near 300 K, some in PBEsol, crystals that were too anharmonic for this method or had imaginary modes came out at 0.3 to 4 times the measured value."}, "notes": ["Ag and Cu are ordered here on sites with like surroundings, over which a real sample may mix them at random. The conductivity is the ordered model's. Scattering by disorder is left out, so the disordered alloy's may be several times lower, above all where it mixes unlike masses.", "In r²SCAN the crystal has no gap, or one of under 0.1 eV. Heat that electrons carry, which is most of a good metal's, is left out, and so is their scattering of phonons. In our test, InAs, InSb and black phosphorus, whose calculated gaps are under 0.1 eV, came within 13% of their measured conductivities. Cu, TiC and θ-TaN came within 15% of the lattice's part in published calculations that have that scattering, but W was 4 times as high. Al was about 2 to 3.5 times as high as published even without it. TiN, HfN, TaC and NbC, which were checked for their high values, were 4 to 9 times as high as published lattice parts.", "The supercells' electrons are smeared by 0.2 eV, which weakens any anomaly that comes from the Fermi surface.", "Wavevectors q are in the reciprocal axes of the conventional cell.", "The values leave out spin–orbit coupling.", "The remaining notes are on the crystal's structure and ground state.", "r²SCAN puts Cu's and Ag's filled d levels too high, so such a compound's gap is typically 0.6 to 1.1 eV too narrow, and can close."], "caution": "Some of these results are doubtful; see the notes after them.", "structure": {"cell": {"a": 5.737, "c": 11.142}, "sites": [["Ag", "2a", 0, 0, 0], ["Cu", "2b", 0, 0, 0.5], ["Hg", "2c", 0, 0.5, 0.25], ["Sn", "2d", 0, 0.5, 0.75], ["S", "8g", 0.2199, 0.2426, 0.6176]], "relaxed_in": "r²SCAN", "starting_structure": "a calculated one from the Open Quantum Materials Database"}, "values": {"conductivity_W_per_m_K": null}, "ground_state": {"method": "r²SCAN", "program": "dft", "energy_above_hull_meV_per_atom": 2, "magnetic_order": "none"}, "notes_on_the_results": {"notes": ["The conductivity isn't settled, since in displacements as large as thermal motion's at 600 K the cubic forces are 34.7% of the harmonic ones, and we trust force constants of the lattice at rest only up to 30%. The fitted force constants give no imaginary phonon.", "Its phonons' widths are on average 10.4% of their frequencies, where we trust this perturbation theory only up to 8%. Without four-phonon scattering, whose calculated rates are unsure once they are so high, the mean width would be 5.8%. The solution itself came to 0.50 W/(m K), as a mean over directions. That and the figures below may be far off, and count as no values. In our tests, crystals that were too anharmonic mostly came out at 0.4 to 0.9 times their measured conductivities, but CuI at 4 times. The force constants were fitted to the forces in 178 randomly displaced supercells, without the long-range forces of Born charges, which need a gap.", "By direction, the solution came to 0.52 W/(m K) in the plane of a and b, and 0.45 along c.", "The heat capacity is 1.77 MJ/(m³ K). In displacements as large as classical thermal motion's, the cubic forces are 35% of the harmonic ones. The strongest bonds set that figure, which says little of a loosely held atom. Over all the modes, most of which carry little heat, the phonons' widths are on average 10.4% of their frequencies, and would be 5.8% without four-phonon scattering. Four-phonon collisions make 44% of the scattering of those that carry the heat.", "Half of the heat is carried by phonons below 21 cm⁻¹, and nine tenths below 94, in a spectrum that reaches 344 and whose widest gap runs from 132 to 201. Half is carried by free paths of over 13 nm, in modes that hold 0.41% of the heat capacity. Half is carried by phonons that are faster than 1.5 km/s, and half by those that live longer than 8.2 ps. These medians follow whichever modes still carry the heat, so more scattering can raise them.", "By frequency, in steps of 20 cm⁻¹ from zero, the shares of the heat are 44, 25, 12, 3, 9 and 3%, with 5% above 120. By branch, counted from the lowest at each wavevector, the first 6 carry 32, 28, 8, 2, 5 and 4%, and the other 18 together 21%.", "These are the 8 modes with the largest shares of the heat on this mesh of 1,210 wavevectors, each with its number of equivalent wavevectors, its frequency, speed and lifetime, and their joint share: branch 2 at q = (1/11, 0, 0), ×4, 12 cm⁻¹, 2.1 km/s, 41 ps, 6.8%; branch 1 at q = (1/11, 0, 0), ×4, 11 cm⁻¹, 2.0 km/s, 36 ps, 5.2%; branch 1 at q = (1/11, 0, 1/5), ×8, 11 cm⁻¹, 1.3 km/s, 40 ps, 5.0%; branch 2 at q = (1/11, 0, 1/5), ×8, 17 cm⁻¹, 1.9 km/s, 14 ps, 3.7%; branch 3 at q = (1/11, 0, 0), ×4, 20 cm⁻¹, 3.6 km/s, 6.6 ps, 3.2%; branch 2 at q = (1/11, 1/11, 1/5), ×8, 16 cm⁻¹, 1.5 km/s, 18 ps, 2.5%; branch 1 at q = (1/11, 1/11, 0), ×4, 10 cm⁻¹, 1.4 km/s, 40 ps, 2.5%; branch 1 at q = (0, 0, 1/5), ×2, 12 cm⁻¹, 1.9 km/s, 30 ps, 2.5%. The modes nearest Γ also stand for the longer waves that the mesh misses, so their shares, and those of the lowest frequencies, depend on the mesh. The four-phonon rates are sampled at random, so the lifetime and share of a mode that is scattered mostly that way can be far off.", "It would be 79% higher without four-phonon scattering, the same with one isotope of each element, and the same by relaxation times, which treat every collision as resisting the flow. Tunnelling between modes gives 31% of it, or 0.16 W/(m K), which is left out of the shares of the heat above. Our own correction for the longest sound waves, which phono3py's mesh samples poorly, gives 11% of the conductivity. In grains of 100 nm, whose walls scatter every phonon, it is 0.43 W/(m K), or 86% as much. Of the heat in those grains, tunnelling aside, half is carried below 26 cm⁻¹ and nine tenths below 97, and the lowest three branches carry 61%. With the bulk crystal's tunnelling, the conductivity within such a grain is 0.46 W/(m K) along a, 0.46 along b and 0.39 along c. Tunnelling isn't calculated again for the mean values without four-phonon scattering, with one isotope of each element and in grains, but is held at 0.16 W/(m K).", "By the fitted force constants, the lowest optical mode at Γ is 33 cm⁻¹, moving the atoms mostly perpendicular to c, with 44% of its kinetic energy on Hg, 36% on Ag and 11% on S; and the lowest mode of the waves that double the cell, at the zone-boundary point q = (0, 0, 1), is 28 cm⁻¹, moving the atoms mostly perpendicular to c, with 76% of its kinetic energy on Hg and 11% on Ag. Under 40 cm⁻¹ the fit can be off by tens of cm⁻¹, and can hide a weak instability.", "At 600 K its phonons are strongly damped. Heat then also shifts their frequencies, which is left out, and can change the value by a third or more.", "A separate calculation of its harmonic spectrum, by frozen waves, found no imaginary mode at its own wavevectors."]}, "run_times": {"this_property": ["Drawing of randomly displaced supercells: 2 s on 4 vCPUs (AMD EPYC).", "r²SCAN single point, 182 runs: from 10 s (24 atoms, 32 k-points) to 53 s (40 atoms, 3×3×3 k-mesh) on 16 vCPUs (AMD EPYC), summing to 65 min.", "phono3py and FourPhonon, phonon Boltzmann transport with three-phonon scattering and randomly sampled four-phonon processes, after a fit of force constants to given forces (8 atoms, 1,210 three-phonon q-points): 2.0 min on 16 vCPUs (AMD EPYC).", "Together these used 18 vCPU-hours."]}}